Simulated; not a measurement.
{"title": "The resistivity that dilute Mo adds to CoSi2", "method": "Plane-wave PAW DFT in our DFT code, at 570 eV with a Fermi–Dirac smearing of 0.1 eV. In a small cell of 81 sites, r²SCAN relaxed each defect from one or more shaken starts with no symmetry, and the lowest end was searched for lower electronic and magnetic states in each functional but LAK, which is run without spin, and only where r²SCAN finds no moment. A moment that gains under 0.01 eV is dropped. That form, and up to two within 0.2 eV of it, were then relaxed with their symmetry held in a large cell of 192 sites at the crystal's own lattice, which chose between them. The resistivity is that of a lone defect in the infinite metal, to all orders in the large cell's self-consistent potential (on 4×4×4 k-points), and is averaged over its equivalent sites and orientations. One at.% is one defect for each 100 of the crystal's atoms. At the Co site, a separate search in that small cell began with the guest in holes beside the empty site, or in the place of an unlike neighbour that had moved onto it. A few of its lowest new ends were further starts, and were ranked in the large cell too. One is taken if it's lower by about 0.02 eV or more. At the Co site, a lower form of another sort, with the guest well off that site or a host atom off its own, is given separately, as a pair. Its gain is from the final runs, while the energies of the next lowest ends are the relaxations', so the two can differ. PBEsol, RPBE and LAK take the same structure, scaled to their own volume of the crystal. It's the cold, dilute limit, with no phonons, clusters or Kondo effect, and with no spin–orbit coupling unless that is named.", "our tests": "In our r²SCAN tests on about ten symmetric defects in six good metals, a denser mesh or a smearing of 0.04 eV changed the resistivity by at most 2%, and a cell of half the size by at most 4% (or 5% for one very weak scatterer). On 28 impurities' places, about twice as many fresh starts of the same kinds found nothing lower by more than about 0.01 eV, but other kinds of start often did. The functionals' spread is no bound on the error. Every guest between the sites also had a separate search, which began with it in a host atom's place. That found a lower form for about one in twelve, all in compounds, and their records give that form or tell of it. About half of all the guests between the sites also had a wider search in VASP, which led to a form lower than ours for about 4% of them, so some of the rest probably have one too. Where H, B, C, N, O, F, P, S, Cl or Ar stands for a host atom, it was also searched from farther off that site. That found a lower form or pair at about one site in five, as their records say. Other guests had that search only in a few roomy hosts. About 600 of the searched sites also had a wider search in VASP, which led to a still lower form or pair at about 4% of them, so some of the rest probably have one too.", "lab check": "This method passed its lab check on elemental metals. The main method differed from the measured residual resistivities of 67 solutes and vacancies, in 12 elemental metals, by 30% on average, where our limit for passing is 35%. The 6 vacancies were off by a factor of 1.6 on average (5 too high), and the 12 solutes in cobalt by a factor of 1.6 on average (11 too low). The worst was a magnetic solute, too low by a factor of 4.9 in r²SCAN, but within a quarter in three other functionals. The main method differed from 6 less certain values, among them Ru's only two, by a factor of 2.3 on average. We found no measurement for Rh, Ir or a compound.", "host": {"formula": "CoSi2", "structure": "fluorite", "space group": "Fm-3m (225)", "a, b and c in r²SCAN, Å": [5.316, 5.316, 5.316]}, "defects": [{"defect": "Mo between the sites", "the added resistivity in the dilute limit, in µΩ·cm per at.%, as a mean over directions": {"r²SCAN": 15.0, "PBEsol": 14.8, "RPBE": 15.0, "LAK": 15.1}, "the methods' range, as % of their mean": 2, "that resistivity from the small cell, in r²SCAN": {"relaxed": 15.2}, "the relaxed defect, in r²SCAN": {"nearest atoms' distances from it, Å (and those of their sites in the perfect crystal)": ["8 Si at 2.47 (2.30)", "6 Co at 2.65 (2.66)"], "largest move of a host atom, Å": 0.17, "swelling of the crystal at a fixed number of sites, Å³, from the stress": 13.8, "Bader charge, e": 0.28, "host atoms' median Bader charges, e": {"Co": -1.17, "Si": 0.58}}, "search": {"starts": 1}}, {"defect": "Mo off the middle of the Co site", "the added resistivity in the dilute limit, in µΩ·cm per at.%, as a mean over directions": {"r²SCAN": 22.1, "PBEsol": 22.0, "RPBE": 22.1, "LAK": 22.0}, "the methods' range, as % of their mean": 0, "that resistivity from the small cell, in r²SCAN": {"relaxed": 22.6, "with the host's atoms left on their sites": 25.5}, "the relaxed defect, in r²SCAN": {"nearest atoms' distances from it, Å (and those of their sites in the perfect crystal)": ["4 Si at 2.39 (1.97)", "4 Si at 2.68 (2.79)"], "largest move of a host atom, Å": 0.42, "distance from the site's middle, Å": 0.73, "swelling of the crystal at a fixed number of sites, Å³, from the stress": 9.8, "Bader charge, e": -0.06, "host atoms' median Bader charges, e": {"Co": -1.17, "Si": 0.58}}, "search": {"starts": 1}, "doubts": ["Some of these results are doubtful; see the notes after them."], "notes_on_the_results": {"doubts": ["In r²SCAN it's only metastable, since the same atoms are 0.32 eV lower as a pair: Mo in a hole 2.5 Å from a vacancy on the Co site."]}}, {"defect": "Mo on the Si site", "the added resistivity in the dilute limit, in µΩ·cm per at.%, as a mean over directions": {"r²SCAN": 13.9, "PBEsol": 14.1, "RPBE": 13.9, "LAK": 13.6}, "the methods' range, as % of their mean": 4, "that resistivity from the small cell, in r²SCAN": {"relaxed": 13.8, "with the host's atoms left on their sites": 13.7}, "the relaxed defect, in r²SCAN": {"nearest atoms' distances from it, Å (and those of their sites in the perfect crystal)": ["4 Co at 2.32 (2.30)", "6 Si at 2.69 (2.66)"], "largest move of a host atom, Å": 0.04, "swelling of the crystal at a fixed number of sites, Å³, from the stress": 6.1, "Bader charge, e": 0.8, "host atoms' median Bader charges, e": {"Co": -1.16, "Si": 0.58}}, "search": {"starts": 1}}], "lower pairs": [{"defect": "Mo in a hole 2.5 Å from a vacancy on the Co site", "the added resistivity in the dilute limit, in µΩ·cm per at.%, as a mean over directions": {"r²SCAN": 24.0, "PBEsol": 23.6, "RPBE": 23.9, "LAK": 24.5}, "the methods' range, as % of their mean": 4, "its energy less that of Mo off the middle of the Co site, which has the same atoms, eV": {"r²SCAN": -0.32, "PBEsol": -0.45, "RPBE": -0.33}, "that resistivity from the small cell, in r²SCAN": {"relaxed": 23.7, "with the host's atoms left on their sites": 22.6}, "the relaxed defect, in r²SCAN": {"nearest atoms' distances from it, Å (and those of their sites in the perfect crystal)": ["4 Si at 2.40 (2.23)", "4 Si at 2.52 (2.38)", "4 Co at 2.69 (2.66)", "1 Co at 2.71 (2.78)"], "largest move of a host atom, Å": 0.2, "distance from the site's middle, Å": 2.53, "swelling of the crystal at a fixed number of sites, Å³, from the stress": 12.1, "Bader charge, e": 0.12, "host atoms' median Bader charges, e": {"Co": -1.17, "Si": 0.58}}, "search": {"starts": 2, "of which ended in this form": 1, "next lowest ends, in r²SCAN": [{"eV higher, in the large cell": 0.34, "nearest atoms": {"Si": 8}, "shortest distance, Å": 2.39}]}}], "where it sits": {"about": "Each place's energy over the lowest one's, in eV, with any host atom that it replaces returned to the crystal. Vibrations are left out, and this doesn't say how much dissolves. The energies depend on the host's chemical potentials, and are given at the two outer bounds, where one of its own point defects costs nothing. A compound that forms a second phase first can stop an eV or more short of either. A functional is left out if those defects lack it, or if in it they would form by themselves. A place that is lowest at both bounds is lowest at any composition, and otherwise these don't settle it.", "at the bound that is rich in Co": {"between the sites": {"r²SCAN": 0.0, "PBEsol": 0.0, "RPBE": 0.0}, "off the middle of the Co site": {"r²SCAN": 1.55, "PBEsol": 1.63, "RPBE": 1.53}, "on the Si site": {"r²SCAN": 0.08, "PBEsol": 0.36, "RPBE": 0.12}, "in a hole 2.5 Å from a vacancy on the Co site": {"r²SCAN": 1.22, "PBEsol": 1.18, "RPBE": 1.2}}, "at the bound that is rich in Si": {"between the sites": {"r²SCAN": 0.0, "PBEsol": 0.0, "RPBE": 0.0}, "off the middle of the Co site": {"r²SCAN": 0.61, "PBEsol": 0.77, "RPBE": 0.62}, "on the Si site": {"r²SCAN": 0.55, "PBEsol": 0.78, "RPBE": 0.57}, "in a hole 2.5 Å from a vacancy on the Co site": {"r²SCAN": 0.28, "PBEsol": 0.32, "RPBE": 0.29}}, "halfway between those": {"between the sites": {"r²SCAN": 0.0, "PBEsol": 0.0, "RPBE": 0.0}, "off the middle of the Co site": {"r²SCAN": 1.08, "PBEsol": 1.2, "RPBE": 1.08}, "on the Si site": {"r²SCAN": 0.32, "PBEsol": 0.57, "RPBE": 0.35}, "in a hole 2.5 Å from a vacancy on the Co site": {"r²SCAN": 0.75, "PBEsol": 0.75, "RPBE": 0.75}}}, "series": ["The resistivity of Mo between the sites in conductors for wiring", "The resistivity of foreign atoms between the sites of CoSi2", "The resistivity of Mo in place of an atom in conductors for wiring", "The resistivity of foreign atoms on the Co site of CoSi2", "The resistivity of foreign atoms on the Si site of CoSi2", "The resistivity of Mo paired with a vacancy or a displaced atom in conductors for wiring"], "structures, in r²SCAN": {"crystal": {"primitive vectors, Å": [[0.0, 2.658, 2.658], [2.658, 0.0, 2.658], [2.658, 2.658, 0.0]], "atoms, Å": ["Co 0 0 0", "Si 1.329 1.329 1.329", "Si 3.987 3.987 3.987"], "supercell, in primitive vectors": [[4, 0, 0], [0, 4, 0], [0, 0, 4]]}, "Mo between the sites": {"place in the crystal, Å": [2.658, 2.658, 2.658], "nearest atoms, from there": ["Mo 0 0 0", "Si -1.425 -1.425 -1.425", "Si 1.425 1.425 1.425", "Si 1.425 1.425 -1.425", "Si -1.425 -1.425 1.425", "Si 1.425 -1.425 1.425", "Si -1.425 1.425 -1.425", "Si -1.425 1.425 1.425", "Si 1.425 -1.425 -1.425", "Co 0 0 -2.655", "Co 0 -2.655 0", "Co 2.655 0 0", "Co -2.655 0 0", "Co 0 2.655 0", "Co 0 0 2.655"]}, "Mo off the middle of the Co site": {"place in the crystal, Å": [0.0, 0.0, 0.0], "nearest atoms, from there": ["Mo 0 0.733 0", "Si -1.313 -1.196 1.313", "Si 1.313 -1.196 -1.313", "Si 1.313 -1.196 1.313", "Si -1.313 -1.196 -1.313", "Si 1.624 1.404 1.624", "Si -1.624 1.404 -1.624", "Si -1.624 1.404 1.624", "Si 1.624 1.404 -1.624", "Co 2.603 2.591 0", "Co 0 2.591 -2.603", "Co 0 2.591 2.603", "Co -2.603 2.591 0", "Co -2.622 -2.577 0", "Co 0 -2.577 2.622", "Co 0 -2.577 -2.622", "Co 2.622 -2.577 0", "Co 2.758 -0.034 2.758", "Co -2.758 -0.034 -2.758", "Co -2.758 -0.034 2.758", "Co 2.758 -0.034 -2.758", "Si 1.322 -3.944 -1.322", "Si -1.322 -3.944 1.322", "Si -1.322 -3.944 -1.322", "Si 1.322 -3.944 1.322"]}, "Mo on the Si site": {"place in the crystal, Å": [1.329, 1.329, 1.329], "nearest atoms, from there": ["Mo 0 0 0", "Co -1.338 -1.338 -1.338", "Co 1.338 1.338 -1.338", "Co 1.338 -1.338 1.338", "Co -1.338 1.338 1.338", "Si 0 0 2.695", "Si 0 2.695 0", "Si -2.695 0 0", "Si 2.695 0 0", "Si 0 -2.695 0", "Si 0 0 -2.695", "Si 2.669 2.669 -0.005", "Si -2.669 -2.669 -0.005", "Si 2.669 -0.005 2.669", "Si 0.005 -2.669 2.669", "Si -2.669 -0.005 -2.669", "Si 0.005 2.669 -2.669", "Si -0.005 2.669 2.669", "Si -2.669 0.005 2.669", "Si -2.669 2.669 0.005", "Si -0.005 -2.669 -2.669", "Si 2.669 0.005 -2.669", "Si 2.669 -2.669 0.005"]}, "Mo in a hole 2.5 Å from a vacancy on the Co site": {"place of the site that lost its atom, Å": [0.0, 0.0, 0.0], "nearest atoms, from there": ["Si 1.333 1.322 1.322", "Si 1.333 -1.322 -1.322", "Si 1.333 -1.322 1.322", "Si 1.333 1.322 -1.322", "Si -1.333 -1.468 1.468", "Si -1.333 1.468 -1.468", "Si -1.333 1.468 1.468", "Si -1.333 -1.468 -1.468", "Mo -2.533 0 0", "Co 2.624 2.631 0", "Co 2.624 0 2.631", "Co 2.624 0 -2.631", "Co 2.624 -2.631 0", "Co 0.029 -2.648 2.648", "Co 0.029 2.648 -2.648", "Co 0.029 2.648 2.648", "Co 0.029 -2.648 -2.648", "Co -2.682 -2.689 0", "Co -2.682 0 -2.689", "Co -2.682 0 2.689", "Co -2.682 2.689 0", "Si 3.994 -1.332 -1.332", "Si 3.994 1.332 1.332", "Si 3.994 1.332 -1.332", "Si 3.994 -1.332 1.332", "Si -4.056 1.421 -1.421", "Si -4.056 -1.421 1.421", "Si -4.056 -1.421 -1.421", "Si -4.056 1.421 1.421", "Co -5.247 0 0"]}}, "run_times": ["r²SCAN relaxation of the perfect crystal in our DFT code (3 atoms): 4 s on 8 vCPUs (AMD EPYC).", "r²SCAN relaxations from several starts, without symmetry, in our DFT code, 4 runs (81 to 82 atoms): 305 to 1,137 s each on 16 vCPUs (AMD EPYC, Intel Xeon, Intel Xeon 6975P-C, Intel Xeon Platinum 8259CL).", "r²SCAN search for lower electronic states in our DFT code, 4 runs (81 to 82 atoms): 179 to 622 s each on 16 vCPUs (AMD EPYC, AMD EPYC 9R45, Intel Xeon).", "PBEsol stresses of the perfect crystal, for its volume, in our DFT code (3 atoms): 7 s on 8 vCPUs (AMD EPYC).", "PBEsol search for lower electronic states in our DFT code, 4 runs (81 to 82 atoms): 229 to 462 s each on 16 vCPUs (AMD EPYC, AMD EPYC 9755, Intel Xeon 6975P-C, Intel Xeon Platinum 8488C).", "RPBE stresses of the perfect crystal, for its volume, in our DFT code (3 atoms): 8 s on 8 vCPUs (AMD EPYC).", "RPBE search for lower electronic states in our DFT code, 4 runs (81 to 82 atoms): 113 to 242 s each on 16 vCPUs (AMD EPYC, AMD EPYC 9755).", "r²SCAN relaxation in our DFT code, 4 runs (192 to 193 atoms): 43 to 222 s each on 16 vCPUs (AMD EPYC, Intel Xeon).", "r²SCAN residual resistivity in our DFT code, 11 runs (81 to 193 atoms): 74 to 728 s each on 16 vCPUs (AMD EPYC, AMD EPYC 9755, Intel Xeon, Intel Xeon 6975P-C, Intel Xeon Platinum 8488C).", "PBEsol residual resistivity in our DFT code, 4 runs (192 to 193 atoms): 160 to 722 s each on 16 vCPUs (AMD EPYC, AMD EPYC 9R45, Intel Xeon Platinum 8259CL, Intel Xeon Platinum 8488C).", "RPBE residual resistivity in our DFT code, 4 runs (192 to 193 atoms): 185 to 585 s each on 16 vCPUs (AMD EPYC, AMD EPYC 9755).", "LAK stresses of the perfect crystal, for its volume, in our DFT code (3 atoms): 12 s on 8 vCPUs (AMD EPYC).", "LAK residual resistivity in our DFT code, 4 runs (192 to 193 atoms): 338 to 574 s each on 16 vCPUs (AMD EPYC, Intel Xeon 6975P-C).", "r²SCAN single point on the perfect supercell in our DFT code, 2 runs (81 to 192 atoms): 10 to 18 s each on 16 vCPUs (AMD EPYC).", "PBEsol single point on the perfect supercell in our DFT code (192 atoms): 19 s on 16 vCPUs (AMD EPYC).", "RPBE single point on the perfect supercell in our DFT code (192 atoms): 17 s on 16 vCPUs (AMD EPYC).", "r²SCAN stresses of the perfect crystal, for its volume, in our DFT code (3 atoms): 13 s on 8 vCPUs (AMD EPYC)."]}